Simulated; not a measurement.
{"formula": "Eu2(C4O4)2(C2O4)·4H2O", "space_group": "P2_1/c", "property": "Mössbauer parameters", "of": {"nucleus": "151Eu"}, "method": {"name": "r²SCAN+rVV10", "program": "dft", "known_error": "In our tests its isomer shifts missed 26 measured ones by 1.3 mm/s on average, of a range of 14."}, "notes": ["The parameters are for atoms at rest. Velocities are for the γ ray of 21.54 keV. The coupling is eQVzz, for the ground level's tabulated quadrupole moment Q of +903 mb (Stone, IAEA, INDC(NDS)-0833, 2021).", "The isomer shift is against EuF₃, from the density at the nucleus by a straight line that is fitted to the measured shifts of 26 sites. It spreads the shifts of Eu(II) about half as widely again as they are measured. For Eu(III) it has held only in oxides and a fluoride. Beside Cl and Br, r²SCAN left that ion partly divalent, and its shift 4 mm/s too low. We haven't compared this nucleus's calculated couplings with measured ones.", "Spin–orbit coupling is left out, which can move the gradients at and beside Eu. In our tests it moved some heavy elements' by next to nothing, and Bi's in Bi₂Se₃ by over half.", "The gradients are those of the magnetic state, whose order, uneven filling of the orbitals or slight distortion can give a site a gradient or an asymmetry that the structure's symmetry forbids.", "The remaining notes are on the crystal's structure and ground state.", "r²SCAN puts Eu's filled 4f levels too high, which narrows the gap of a compound of divalent Eu or closes it, and its volume can be 5% too small. It also binds trivalent Eu too weakly, by about 0.6 eV for each Eu atom beyond its usual error, in our test against measurement.", "Beside the open 4f shell of trivalent Ce, Eu or Yb, the gap in r²SCAN+rVV10 usually opens at the 4f levels, and was 4 to 8 times too narrow in our tests on five oxides.", "r²SCAN+rVV10 can choose the wrong magnetic order, or give one to a crystal that really has none."], "caution": "The crystal's structure or ground state is in some doubt; see the notes after the results.", "structure": {"cell": {"a": 9.633, "b": 9.622, "c": 9.932, "beta": 119.43}, "sites": [["Eu", "4e", 0.2327, 0.0579, 0.3681], ["H", "4e", -0.0171, 0.1292, 0.0436], ["H", "4e", 0.043, 0.7344, 0.3545], ["H", "4e", 0.1617, 0.1225, 0.8593], ["H", "4e", 0.2409, 0.1723, 0.0351], ["C", "4e", 0.0694, 0.0162, 0.5827], ["C", "4e", 0.2922, 0.6464, 0.6502], ["C", "4e", 0.3279, 0.7474, 0.0656], ["C", "4e", 0.4509, 0.6588, 0.7815], ["C", "4e", 0.4919, 0.7351, 0.2003], ["O", "4e", 0.0351, 0.0106, 0.6901], ["O", "4e", 0.0409, 0.1823, 0.1399], ["O", "4e", 0.1755, 0.5732, 0.63], ["O", "4e", 0.2022, 0.0443, 0.5971], ["O", "4e", 0.2054, 0.2018, 0.9296], ["O", "4e", 0.2486, 0.6907, 0.9371], ["O", "4e", 0.3874, 0.1642, 0.263], ["O", "4e", 0.4875, 0.1011, 0.5902]], "relaxed_in": "r²SCAN+rVV10", "starting_structure": "a measured one from the Crystallography Open Database"}, "values": {"sites": {"Eu": {"isomer_shift_mm_per_s": -1.3, "quadrupole_coupling_mm_per_s": null}}}, "ground_state": {"method": "r²SCAN+rVV10", "program": "dft", "energy_above_hull_meV_per_atom": 170, "magnetic_order": "ferromagnetic", "kind_of_order_is_decided_in_this_method": false}, "notes_on_the_results": {"notes": ["At Eu the calculation gives a quadrupole coupling eQVzz of +10.80 mm/s, from Vzz = +8.60 at 70° to its shortest bond (to O) and η = 0.81, with Vzz in 10²¹ V/m².", "No quadrupole coupling is given as a value, since the f shell isn't half full, and this calculation can't be relied on for which of its orbitals are filled.", "No hyperfine field is given, since in our tests at Eu and Gd its contact part was 3 to 8 times the whole measured field.", "The remaining notes are on the crystal's structure and ground state.", "Its Eu has a moment of about 6 μB, which marks it as trivalent, or nearly so. The real trivalent ion has no moment in its ground state, since its orbital moment, which is left out here, cancels its spin. r²SCAN+rVV10 also puts its one empty majority-spin 4f level at or just above the Fermi level, which closes any real gap or makes it far too narrow.", "The magnetic order is undecided, since the lowest states are too close to rank with confidence."]}, "run_times": {"this_property": ["r²SCAN+rVV10 single point with electric field gradients (72 atoms, 64 k-points, spin-polarised): 6.4 min on 16 vCPUs (AMD EPYC)."]}}